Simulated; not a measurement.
{"formula": "NbAs", "space_group": "P-6m2", "property": "orbital make-up of the electronic states", "method": {"name": "r²SCAN, with Löwdin's projections of the states", "program": "our DFT code", "known_error": "In our tests on 61 crystals, our DFT code and VASP agreed within 0.05 eV on a centre and 1 point on a share nine times in ten, but another choice of orbitals often changes a share by 10 to 60% of itself, and typically moves a centre by 0.1 eV, or by 0.3 for an early metal's d and 0.7 for a metal's p."}, "notes": ["Our DFT code projects the states on free atoms' orbitals, made orthogonal by Löwdin's method, and our own script averages over energy, so counts and shares are approximate.", "A shell's centre is the mean energy of the middle 80% of its filled states, over all its element's atoms, and its marks are the means around their 10% and 90% points. Its count includes its share of the bonds, so a formally empty shell has one too.", "Energies are from the Fermi level, and states are counted down to −17 eV. A shell may have gaps between its marks, so its centre is a mean and needn't be a level. Weight in a distant band can pull a mark far out, and the centre too.", "Densities of states are of both spins, and are converged to about 5%, except beside narrow peaks and in dips. Those at the Fermi level are averaged over about 0.1 eV, so beside a steep edge they take in its tail.", "The rest of the states lies in shells that aren't named, such as most elements' outer s, or in no orbital, as between the atoms. Most metals' empty p shells aren't projected on, so their neighbours' counts and shares take in part of that weight."], "values": {"filled_shells": {"Nb 4d": {"electrons_per_atom": 4.3, "centre_eV": -2.47, "lower_mark_eV": null, "upper_mark_eV": -0.6}, "As 4s": {"electrons_per_atom": 1.5, "centre_eV": -11.48, "lower_mark_eV": -12.4, "upper_mark_eV": -9.4}, "As 4p": {"electrons_per_atom": 3.5, "centre_eV": -3.64, "lower_mark_eV": -5.5, "upper_mark_eV": -1.5}}, "states_at_the_fermi_level_per_eV_per_atom": 0.18, "mean_states_per_eV_per_atom_in_ranges_from_the_fermi_level": {"−1.5 to 0 eV": 0.67, "−0.3 to 0 eV": 0.19, "0 to 0.3 eV": 0.15, "0 to 1.5 eV": 0.4}, "shares_at_the_fermi_level_percent": {"Nb 4d": 92, "As 4p": 5, "the rest": 2}, "states_at_the_fermi_level_per_eV_per_atom_of_its_element": {"Nb 4d": 0.33, "As 4s": 0.001, "As 4p": 0.019}}, "structure": {"cell": {"a": 3.427, "c": 3.461}, "sites": [["Nb", "1a", 0, 0, 0], ["As", "1d", "1/3", "2/3", 0.5]], "relaxed_in": "r²SCAN", "starting_structure": "a calculated one from the Alexandria database"}, "ground_state": {"method": "r²SCAN", "program": "our DFT code", "energy_above_hull_meV_per_atom": 6, "magnetic_order": "none"}, "notes_on_the_results": {"notes": ["Part of Nb 4d lies far down, among the s bands, which pull its lower mark down to −7.2 eV, so that isn't given as a value.", "Within 1.5 eV of the Fermi level the density of states, per eV and atom and averaged over about 0.1 eV, is highest (1.46) at −0.85 eV. It stays above half of that from −1.08 to −0.43 eV. Within 1.5 eV of the Fermi level it is lowest (0.15) at +0.20 eV.", "The remaining notes are on the crystal's structure and ground state.", "The crystal lies 6 meV per atom above another structure of this formula, a measured one (COD 1537320) in space group I4_1md."]}, "run_times": {"this_property": ["Our DFT code, r²SCAN single point with density of states (2 atoms, 1,440 k-points, 9,196-point k-mesh for the density of states): 14 s on 4 vCPUs (AMD EPYC)."]}}